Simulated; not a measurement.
{"pair": "Rb–Cd", "atomic_numbers": [37, 48], "series": ["Short-range repulsion between Rb and another atom", "Short-range repulsion between Cd and another atom"], "about": "The energy of two neutral atoms as they're pushed together, over that of the separate atoms in the same method. It sets how an ion scatters and slows in plasma etching, sputtering and implantation. Each value is that of the lowest electronic state found with the nuclei at rest. A real collision can be too fast to stay in that state, and can eject electrons, and in a solid the neighbours change the last few eV.", "method": "All-electron calculations in PySCF, spin-unrestricted, with scalar relativity (spin-free X2C), Gaussian nuclei, density fitting and no spin–orbit coupling. The basis is Dyall's uncontracted all-electron triple-zeta one, to which we added even-tempered diffuse functions, and d and f functions in its gaps. It has no counterpoise correction. Of the functionals, r²SCAN is the main one, and only ωB97M-V has a term for dispersion.", "search": "At each distance r²SCAN searched the spins and the numbers of filled σ, π, δ and φ orbitals, in the like double-zeta basis, with real orbitals and the symmetry C2v. It moved one electron at a time, tried the neighbouring distances' configurations and orbitals, and tried opposite spins on the two atoms. The other methods ranked up to twelve of its configurations within 2 eV of its lowest, in that basis. Its own lowest few and each of theirs were then run in the triple-zeta basis, where each method gives its lowest. They all start from r²SCAN's orbitals, so they can miss a state that it puts higher or lacks, as where Hartree–Fock would part the two spins further, or slide into another of the same symmetry. No solution's stability was tested, so one may be a saddle point, and too high. For each free atom, up to eight within 2 eV were run in every method. A d-block atom was also run from every high-spin filling of its s and d orbitals, and of their hybrids. Under about 100 eV, Hartree–Fock then made a like search of its own for the pair, and gives the lower of its two results. MP2 and CCSD(T) weren't run on that search's states.", "correlated_methods": "CCSD(T) is unrestricted MP2 in the triple-zeta basis, plus the difference between CCSD(T) and MP2 in the double-zeta one, without its highest empty orbitals. For the pair it's the lowest over the configurations that are lowest in r²SCAN, ωB97M-V or MP2. A run with an amplitude over 0.6 has broken down, and isn't counted, for the pair or for an atom. CCSD(T) also needs the same Hartree–Fock determinant in both bases. So under 100 eV it isn't given where a jump in the difference between their MP2 correlation energies suggests otherwise, as at about 0.2% of points. MP2 and CCSD(T) correlate the outer 21 of the 85 electrons, and are given only at distances where a gap still lies between those and the rest. In MP2 tests of four heavy pairs that freeze shallow shells, that raised the repulsion by up to 4% at 20 to 110 eV, and by up to 16% at a few eV.", "formulas": "ZBL, Kr–C and Molière aren't calculations of this pair. They're the general screened Coulomb formulas that simulators of sputtering and implantation use, with the last two on Firsov's screening length, as in SDTrimSP's manual (Mutzke et al., report IPP 2019-02).", "numerical_checks": "A sample of 89 pairs was searched again, about twice as widely. Atoms with open d shells are the hardest to search, and there is one such atom in 39 of those pairs, and two in 14. Of the sample's 1845 distances, the second search was over 0.05 eV lower at 5 (at worst by 0.08 eV, for Mg–La at 2.2 Å, or 4% of its energy of 2.11 eV), and the first at 4 (at worst by 0.12 eV, for Br–Zr at 2 Å, or 7.1% of its energy of -1.67 eV). At 24 test geometries of 12 pairs, a much finer grid, exact integrals on the same density, and dropping fewer nearly dependent functions each moved r²SCAN's repulsion by at most 0.004 eV, and at most 0.7%.", "lab_check": "This sort of pair hasn't been checked against measurements, which we have only for pairs of noble gases. Pairs of noble gases missed our check against 26 curves of 14 pairs, which were fitted to the scattering of fast beams between 1954 and 1974, and mostly come from one review (Leonas, Sov. Phys. Usp. 15, 266 (1973)). At the middles of those curves, from 0.4 to 78 eV, r²SCAN's closest approach is off by a mean 5.4% (the mark was 5%, the signed mean is +3.7% and the worst 13%), CCSD(T)'s by 5.4% and the ZBL formula's by 9.7%. In its changes between pairs, of a mean 0.61 Å, r²SCAN is off by 21% (the mark was a third), with the right sign in 219 of the 222 over 0.1 Å.", "free_atoms_in_r²SCAN": {"Rb": {"spin": 1, "highest_filled_level_eV": -2.49}, "Cd": {"spin": 0, "highest_filled_level_eV": -5.84}}, "energies_eV": [{"distance_Å": 0.3, "r²SCAN": 10575.8, "LDA": 10549.6, "PBE0": 10569.3, "ωB97M-V": 10575.7, "Hartree–Fock": 10587.5, "ZBL": 10857.3, "Kr–C": 10345.2, "Molière": 10977.5}, {"distance_Å": 0.35, "r²SCAN": 7201.8, "LDA": 7179.6, "PBE0": 7196.8, "ωB97M-V": 7202.0, "Hartree–Fock": 7214.5, "ZBL": 7273.1, "Kr–C": 6922.9, "Molière": 7684.2}, {"distance_Å": 0.4, "r²SCAN": 5093.2, "LDA": 5075.7, "PBE0": 5090.2, "ωB97M-V": 5094.2, "Hartree–Fock": 5106.3, "MP2": 5103.9, "CCSD(T)": 5104.0, "ZBL": 5042.7, "Kr–C": 4783.4, "Molière": 5547.1}, {"distance_Å": 0.45, "r²SCAN": 3584.6, "LDA": 3571.1, "PBE0": 3582.2, "ωB97M-V": 3585.6, "Hartree–Fock": 3593.2, "MP2": 3590.0, "CCSD(T)": 3590.3, "ZBL": 3593.9, "Kr–C": 3391.7, "Molière": 4093.1}, {"distance_Å": 0.5, "r²SCAN": 2596.8, "LDA": 2585.0, "PBE0": 2594.8, "ωB97M-V": 2597.5, "Hartree–Fock": 2604.5, "MP2": 2599.5, "CCSD(T)": 2600.3, "ZBL": 2619.4, "Kr–C": 2456.9, "Molière": 3069.3}, {"distance_Å": 0.6, "r²SCAN": 1478.3, "LDA": 1469.9, "PBE0": 1477.3, "ωB97M-V": 1479.4, "Hartree–Fock": 1485.1, "MP2": 1481.1, "CCSD(T)": 1481.7, "ZBL": 1466.2, "Kr–C": 1357.5, "Molière": 1785.8}, {"distance_Å": 0.7, "r²SCAN": 894.1, "LDA": 887.6, "PBE0": 893.4, "ωB97M-V": 895.2, "Hartree–Fock": 900.2, "MP2": 896.8, "CCSD(T)": 897.4, "ZBL": 864.9, "Kr–C": 790.7, "Molière": 1072.2}, {"distance_Å": 0.8, "r²SCAN": 546.3, "LDA": 541.0, "PBE0": 545.7, "ωB97M-V": 547.0, "Hartree–Fock": 551.4, "MP2": 547.8, "CCSD(T)": 548.5, "ZBL": 530.5, "Kr–C": 478.8, "Molière": 658.0}, {"distance_Å": 0.9, "r²SCAN": 334.3, "LDA": 330.4, "PBE0": 334.0, "ωB97M-V": 335.0, "Hartree–Fock": 338.2, "MP2": 334.9, "CCSD(T)": 335.6, "ZBL": 335.5, "Kr–C": 298.3, "Molière": 410.3}, {"distance_Å": 1.0, "r²SCAN": 209.9, "LDA": 206.9, "PBE0": 209.8, "ωB97M-V": 210.5, "Hartree–Fock": 213.1, "MP2": 210.0, "CCSD(T)": 210.7, "ZBL": 217.6, "Kr–C": 189.9, "Molière": 259.1}, {"distance_Å": 1.1, "r²SCAN": 136.2, "LDA": 133.7, "PBE0": 136.1, "ωB97M-V": 136.6, "Hartree–Fock": 139.0, "MP2": 136.1, "CCSD(T)": 136.7, "ZBL": 144.3, "Kr–C": 122.8, "Molière": 165.3}, {"distance_Å": 1.2, "r²SCAN": 90.82, "LDA": 88.76, "PBE0": 90.83, "ωB97M-V": 91.25, "Hartree–Fock": 93.5, "MP2": 90.76, "CCSD(T)": 91.36, "ZBL": 97.58, "Kr–C": 80.46, "Molière": 106.3}, {"distance_Å": 1.3, "r²SCAN": 61.85, "LDA": 60.07, "PBE0": 61.91, "ωB97M-V": 62.24, "Hartree–Fock": 64.42, "MP2": 61.83, "CCSD(T)": 62.4, "ZBL": 67.16, "Kr–C": 53.21, "Molière": 68.87}, {"distance_Å": 1.4, "r²SCAN": 42.76, "LDA": 41.22, "PBE0": 42.87, "ωB97M-V": 43.13, "Hartree–Fock": 45.21, "MP2": 42.8, "CCSD(T)": 43.32, "ZBL": 46.98, "Kr–C": 35.46, "Molière": 44.87}, {"distance_Å": 1.5, "r²SCAN": 29.94, "LDA": 28.61, "PBE0": 30.09, "ωB97M-V": 30.29, "Hartree–Fock": 32.23, "MP2": 30.05, "CCSD(T)": 30.51, "ZBL": 33.36, "Kr–C": 23.78, "Molière": 29.39}, {"distance_Å": 1.6, "r²SCAN": 21.23, "LDA": 20.1, "PBE0": 21.41, "ωB97M-V": 21.56, "Hartree–Fock": 23.33, "MP2": 21.42, "CCSD(T)": 21.8, "ZBL": 24.01, "Kr–C": 16.03, "Molière": 19.33}, {"distance_Å": 1.8, "r²SCAN": 11.14, "LDA": 10.33, "PBE0": 11.36, "ωB97M-V": 11.42, "Hartree–Fock": 12.84, "MP2": 11.43, "CCSD(T)": 11.67, "ZBL": 12.88, "Kr–C": 7.38, "Molière": 8.462}, {"distance_Å": 2.0, "r²SCAN": 6.178, "LDA": 5.613, "PBE0": 6.399, "ωB97M-V": 6.409, "Hartree–Fock": 7.555, "MP2": 6.512, "CCSD(T)": 6.658, "ZBL": 7.191, "Kr–C": 3.442, "Molière": 3.75}, {"distance_Å": 2.2, "r²SCAN": 3.581, "LDA": 3.18, "PBE0": 3.794, "ωB97M-V": 3.769, "Hartree–Fock": 4.707, "MP2": 3.808, "CCSD(T)": 3.956, "ZBL": 4.139, "Kr–C": 1.623, "Molière": 1.679}, {"distance_Å": 2.4, "r²SCAN": 2.15, "LDA": 1.735, "PBE0": 2.289, "ωB97M-V": 2.299, "Hartree–Fock": 2.99, "MP2": 2.237, "CCSD(T)": 2.356, "ZBL": 2.439, "Kr–C": 0.771, "Molière": 0.758}, {"distance_Å": 2.6, "r²SCAN": 1.244, "LDA": 0.881, "PBE0": 1.33, "ωB97M-V": 1.358, "Hartree–Fock": 1.922, "MP2": 1.297, "CCSD(T)": 1.39, "ZBL": 1.463, "Kr–C": 0.369, "Molière": 0.344}, {"distance_Å": 2.8, "r²SCAN": 0.664, "LDA": 0.371, "PBE0": 0.734, "ωB97M-V": 0.761, "Hartree–Fock": 1.237, "MP2": 0.729, "CCSD(T)": 0.796, "ZBL": 0.89, "Kr–C": 0.178, "Molière": 0.157}, {"distance_Å": 3.0, "r²SCAN": 0.307, "LDA": 0.072, "PBE0": 0.366, "ωB97M-V": 0.393, "Hartree–Fock": 0.791, "MP2": 0.388, "CCSD(T)": 0.431, "ZBL": 0.547, "Kr–C": 0.086, "Molière": 0.072}, {"distance_Å": 3.25, "r²SCAN": 0.054, "LDA": -0.122, "PBE0": 0.105, "ωB97M-V": 0.134, "Hartree–Fock": 0.449, "MP2": 0.155, "CCSD(T)": 0.174, "ZBL": 0.301, "Kr–C": 0.035, "Molière": 0.028}, {"distance_Å": 3.5, "r²SCAN": -0.069, "LDA": -0.201, "PBE0": -0.024, "ωB97M-V": 0.007, "Hartree–Fock": 0.255, "MP2": 0.042, "CCSD(T)": 0.046, "ZBL": 0.167, "Kr–C": 0.014, "Molière": 0.011}], "closest_approach": {"about": "The turning point of a head-on collision with that energy in the centre-of-mass frame, by interpolating each method's energies.", "values": [{"energy_eV": 1, "distance_Å": {"r²SCAN": 2.673, "LDA": 2.565, "PBE0": 2.699, "ωB97M-V": 2.708, "Hartree–Fock": 2.895, "MP2": 2.692, "CCSD(T)": 2.72, "ZBL": 2.753, "Kr–C": 2.33, "Molière": 2.33}, "formulas'_errors_in_%_of_r²SCAN's_distance": {"ZBL": 3.0, "Kr–C": -12.8, "Molière": -12.8}, "of_the_methods_but_Hartree–Fock": {"spread_in_%_of_r²SCAN's_distance": 5.8, "against_ZBL": "all stop the atoms closer together"}}, {"energy_eV": 3, "distance_Å": {"r²SCAN": 2.269, "LDA": 2.22, "PBE0": 2.293, "ωB97M-V": 2.292, "Hartree–Fock": 2.399, "MP2": 2.29, "CCSD(T)": 2.307, "ZBL": 2.321, "Kr–C": 2.036, "Molière": 2.055}, "formulas'_errors_in_%_of_r²SCAN's_distance": {"ZBL": 2.3, "Kr–C": -10.3, "Molière": -9.4}, "of_the_methods_but_Hartree–Fock": {"spread_in_%_of_r²SCAN's_distance": 3.8, "against_ZBL": "all stop the atoms closer together"}}, {"energy_eV": 10, "distance_Å": {"r²SCAN": 1.835, "LDA": 1.81, "PBE0": 1.843, "ωB97M-V": 1.844, "Hartree–Fock": 1.891, "MP2": 1.846, "CCSD(T)": 1.853, "ZBL": 1.885, "Kr–C": 1.721, "Molière": 1.759}, "formulas'_errors_in_%_of_r²SCAN's_distance": {"ZBL": 2.7, "Kr–C": -6.2, "Molière": -4.1}, "of_the_methods_but_Hartree–Fock": {"spread_in_%_of_r²SCAN's_distance": 2.3, "against_ZBL": "all stop the atoms closer together"}}, {"energy_eV": 30, "distance_Å": {"r²SCAN": 1.499, "LDA": 1.487, "PBE0": 1.501, "ωB97M-V": 1.503, "Hartree–Fock": 1.522, "MP2": 1.501, "CCSD(T)": 1.505, "ZBL": 1.532, "Kr–C": 1.442, "Molière": 1.495}, "formulas'_errors_in_%_of_r²SCAN's_distance": {"ZBL": 2.2, "Kr–C": -3.9, "Molière": -0.3}, "of_the_methods_but_Hartree–Fock": {"spread_in_%_of_r²SCAN's_distance": 1.2, "against_ZBL": "all stop the atoms closer together"}}, {"energy_eV": 100, "distance_Å": {"r²SCAN": 1.176, "LDA": 1.17, "PBE0": 1.176, "ωB97M-V": 1.177, "Hartree–Fock": 1.183, "MP2": 1.176, "CCSD(T)": 1.177, "ZBL": 1.194, "Kr–C": 1.148, "Molière": 1.214}, "formulas'_errors_in_%_of_r²SCAN's_distance": {"ZBL": 1.5, "Kr–C": -2.3, "Molière": 3.3}, "of_the_methods_but_Hartree–Fock": {"spread_in_%_of_r²SCAN's_distance": 0.6, "against_ZBL": "all stop the atoms closer together"}}, {"energy_eV": 300, "distance_Å": {"r²SCAN": 0.923, "LDA": 0.92, "PBE0": 0.923, "ωB97M-V": 0.923, "Hartree–Fock": 0.925, "MP2": 0.923, "CCSD(T)": 0.924, "ZBL": 0.925, "Kr–C": 0.899, "Molière": 0.968}, "formulas'_errors_in_%_of_r²SCAN's_distance": {"ZBL": 0.3, "Kr–C": -2.6, "Molière": 4.9}, "of_the_methods_but_Hartree–Fock": {"spread_in_%_of_r²SCAN's_distance": 0.4, "against_ZBL": "all stop the atoms closer together"}}, {"energy_eV": 1000, "distance_Å": {"r²SCAN": 0.677, "LDA": 0.676, "PBE0": 0.677, "ωB97M-V": 0.678, "Hartree–Fock": 0.679, "MP2": 0.678, "CCSD(T)": 0.678, "ZBL": 0.672, "Kr–C": 0.656, "Molière": 0.714}, "formulas'_errors_in_%_of_r²SCAN's_distance": {"ZBL": -0.8, "Kr–C": -3.2, "Molière": 5.4}, "of_the_methods_but_Hartree–Fock": {"spread_in_%_of_r²SCAN's_distance": 0.3, "against_ZBL": "all stop the atoms farther apart"}}, {"energy_eV": 3000, "distance_Å": {"r²SCAN": 0.4771, "LDA": 0.4764, "PBE0": 0.4769, "ωB97M-V": 0.4771, "Hartree–Fock": 0.4775, "MP2": 0.4772, "CCSD(T)": 0.4773, "ZBL": 0.4782, "Kr–C": 0.4687, "Molière": 0.504}, "formulas'_errors_in_%_of_r²SCAN's_distance": {"ZBL": 0.2, "Kr–C": -1.8, "Molière": 5.7}, "of_the_methods_but_Hartree–Fock": {"spread_in_%_of_r²SCAN's_distance": 0.2, "against_ZBL": "all stop the atoms closer together"}}]}, "momentum_transfer_cross_section": {"about": "The classical scattering integral of 1 − cos θ over the impact area, at that energy in the centre-of-mass frame, by our own quadrature. A calculated curve counts only where it's positive, so the pair's attraction is left out. The nuclear stopping is the energy that the moving atom loses to one at rest, integrated over the impact area, and so is that area times half its loss in a head-on collision. It's for the elements' mean masses, and leaves out electronic stopping.", "values": [{"energy_eV": 100, "area_Å²": {"r²SCAN": 5.02, "LDA": 4.97, "PBE0": 5.02, "ωB97M-V": 5.03, "Hartree–Fock": 5.09, "MP2": 5.02, "CCSD(T)": 5.03, "ZBL": 5.19, "Kr–C": 4.76, "Molière": 5.25}, "formulas'_errors_in_%_of_r²SCAN's_area": {"ZBL": 3.5, "Kr–C": -5.2, "Molière": 4.6}, "nuclear_stopping": {"Rb on Cd": {"energy_in_the_laboratory_eV": 176, "eV_Å²": {"r²SCAN": 434.0, "ZBL": 449.0}}, "Cd on Rb": {"energy_in_the_laboratory_eV": 232, "eV_Å²": {"r²SCAN": 570.0, "ZBL": 590.0}}}}, {"energy_eV": 300, "area_Å²": {"r²SCAN": 3.13, "LDA": 3.11, "PBE0": 3.13, "ωB97M-V": 3.14, "Hartree–Fock": 3.15, "MP2": 3.13, "CCSD(T)": 3.14, "ZBL": 3.19, "Kr–C": 3.0, "Molière": 3.44}, "formulas'_errors_in_%_of_r²SCAN's_area": {"ZBL": 1.9, "Kr–C": -4.2, "Molière": 9.6}, "nuclear_stopping": {"Rb on Cd": {"energy_in_the_laboratory_eV": 528, "eV_Å²": {"r²SCAN": 812.0, "ZBL": 827.0}}, "Cd on Rb": {"energy_in_the_laboratory_eV": 695, "eV_Å²": {"r²SCAN": 1070.0, "ZBL": 1090.0}}}}, {"energy_eV": 1000, "area_Å²": {"r²SCAN": 1.77, "LDA": 1.76, "PBE0": 1.77, "ωB97M-V": 1.77, "Hartree–Fock": 1.78, "MP2": 1.77, "CCSD(T)": 1.77, "ZBL": 1.74, "Kr–C": 1.66, "Molière": 1.96}, "formulas'_errors_in_%_of_r²SCAN's_area": {"ZBL": -1.5, "Kr–C": -6.3, "Molière": 10.8}, "nuclear_stopping": {"Rb on Cd": {"energy_in_the_laboratory_eV": 1760, "eV_Å²": {"r²SCAN": 1530.0, "ZBL": 1510.0}}, "Cd on Rb": {"energy_in_the_laboratory_eV": 2315, "eV_Å²": {"r²SCAN": 2010.0, "ZBL": 1980.0}}}}, {"energy_eV": 3000, "area_Å²": {"r²SCAN": 0.924, "LDA": 0.921, "PBE0": 0.924, "ωB97M-V": 0.924, "Hartree–Fock": 0.926, "MP2": 0.925, "CCSD(T)": 0.925, "ZBL": 0.921, "Kr–C": 0.882, "Molière": 1.04}, "formulas'_errors_in_%_of_r²SCAN's_area": {"ZBL": -0.4, "Kr–C": -4.5, "Molière": 12.5}, "nuclear_stopping": {"Rb on Cd": {"energy_in_the_laboratory_eV": 5281, "eV_Å²": {"r²SCAN": 2390.0, "ZBL": 2390.0}}, "Cd on Rb": {"energy_in_the_laboratory_eV": 6946, "eV_Å²": {"r²SCAN": 3150.0, "ZBL": 3140.0}}}}]}, "electronic_states": {"about": "In r²SCAN. The screening is the energy as a share of the bare nuclei's repulsion. The spin is the excess of electrons with one spin over those with the other, or 2S. Where S² is well over S(S + 1), the determinant mixes several spin states, and its spin needn't be the true ground state's. Other methods' spins are given where their lowest configuration's differs. A dipole is positive if the second atom's end is. The next configuration's energy is over the lowest's, and is given only where one that was run lies within 1 eV. It has to differ in its numbers of σ, π, δ or φ electrons, or of doubly filled orbitals.", "values": [{"distance_Å": 0.3, "screening": 0.124, "electrons": "31 σ, 38 π, 12 δ, 4 φ", "spin": 3, "S²": 3.75, "highest_filled_level_eV": -4.04, "dipole_D": -0.14, "starts_tried": 17}, {"distance_Å": 0.35, "screening": 0.0986, "electrons": "32 σ, 37 π, 12 δ, 4 φ", "spin": 1, "S²": 0.77, "highest_filled_level_eV": -2.76, "dipole_D": -2.22, "next_configuration_eV": 0.22, "starts_tried": 18}, {"distance_Å": 0.4, "screening": 0.0797, "electrons": "33 σ, 37 π, 12 δ, 3 φ", "spin": 3, "S²": 3.76, "highest_filled_level_eV": -2.63, "dipole_D": -0.76, "spin_in_other_methods": {"LDA": 1, "PBE0": 1, "ωB97M-V": 1, "MP2": 1, "CCSD(T)": 1}, "next_configuration_eV": 0.07, "starts_tried": 25}, {"distance_Å": 0.45, "screening": 0.0631, "electrons": "34 σ, 36 π, 13 δ, 2 φ", "spin": 5, "S²": 8.75, "highest_filled_level_eV": -2.62, "dipole_D": 1.81, "next_configuration_eV": 0.96, "starts_tried": 38}, {"distance_Å": 0.5, "screening": 0.0508, "electrons": "35 σ, 36 π, 14 δ", "spin": 3, "S²": 3.76, "highest_filled_level_eV": -3.63, "dipole_D": -1.78, "spin_in_other_methods": {"ωB97M-V": 1, "MP2": 1, "CCSD(T)": 1}, "next_configuration_eV": 0.4, "starts_tried": 29}, {"distance_Å": 0.6, "screening": 0.0347, "electrons": "35 σ, 38 π, 12 δ", "spin": 3, "S²": 3.76, "highest_filled_level_eV": -3.11, "dipole_D": -4.13, "next_configuration_eV": 0.12, "starts_tried": 23}, {"distance_Å": 0.7, "screening": 0.0245, "electrons": "35 σ, 38 π, 12 δ", "spin": 3, "S²": 3.76, "highest_filled_level_eV": -2.9, "dipole_D": -4.92, "next_configuration_eV": 0.44, "starts_tried": 20}, {"distance_Å": 0.8, "screening": 0.0171, "electrons": "36 σ, 37 π, 12 δ", "spin": 1, "S²": 0.77, "highest_filled_level_eV": -2.74, "dipole_D": -4.47, "next_configuration_eV": 0.41, "starts_tried": 15}, {"distance_Å": 0.9, "screening": 0.0118, "electrons": "36 σ, 37 π, 12 δ", "spin": 1, "S²": 0.76, "highest_filled_level_eV": -2.6, "dipole_D": -4.41, "next_configuration_eV": 0.91, "starts_tried": 14}, {"distance_Å": 1.0, "screening": 0.00821, "electrons": "36 σ, 37 π, 12 δ", "spin": 1, "S²": 0.76, "highest_filled_level_eV": -2.61, "dipole_D": -4.77, "starts_tried": 14}, {"distance_Å": 1.1, "screening": 0.00586, "electrons": "36 σ, 37 π, 12 δ", "spin": 1, "S²": 0.76, "highest_filled_level_eV": -2.63, "dipole_D": -5.24, "starts_tried": 14}, {"distance_Å": 1.2, "screening": 0.00426, "electrons": "36 σ, 37 π, 12 δ", "spin": 1, "S²": 0.76, "highest_filled_level_eV": -2.63, "dipole_D": -5.75, "starts_tried": 14}, {"distance_Å": 1.3, "screening": 0.00314, "electrons": "36 σ, 37 π, 12 δ", "spin": 1, "S²": 0.76, "highest_filled_level_eV": -2.6, "dipole_D": -6.21, "next_configuration_eV": 0.97, "starts_tried": 14}, {"distance_Å": 1.4, "screening": 0.00234, "electrons": "36 σ, 37 π, 12 δ", "spin": 1, "S²": 0.76, "highest_filled_level_eV": -2.54, "dipole_D": -6.6, "next_configuration_eV": 0.86, "starts_tried": 14}, {"distance_Å": 1.5, "screening": 0.00176, "electrons": "36 σ, 37 π, 12 δ", "spin": 1, "S²": 0.76, "highest_filled_level_eV": -2.47, "dipole_D": -6.89, "next_configuration_eV": 0.74, "starts_tried": 14}, {"distance_Å": 1.6, "screening": 0.00133, "electrons": "36 σ, 37 π, 12 δ", "spin": 1, "S²": 0.76, "highest_filled_level_eV": -2.39, "dipole_D": -7.11, "next_configuration_eV": 0.63, "starts_tried": 14}, {"distance_Å": 1.8, "screening": 0.000784, "electrons": "36 σ, 37 π, 12 δ", "spin": 1, "S²": 0.76, "highest_filled_level_eV": -2.24, "dipole_D": -7.36, "next_configuration_eV": 0.44, "starts_tried": 14}, {"distance_Å": 2.0, "screening": 0.000483, "electrons": "36 σ, 37 π, 12 δ", "spin": 1, "S²": 0.76, "highest_filled_level_eV": -2.09, "dipole_D": -7.48, "next_configuration_eV": 0.29, "starts_tried": 14}, {"distance_Å": 2.2, "screening": 0.000308, "electrons": "36 σ, 37 π, 12 δ", "spin": 1, "S²": 0.76, "highest_filled_level_eV": -1.96, "dipole_D": -7.54, "next_configuration_eV": 0.16, "starts_tried": 13}, {"distance_Å": 2.4, "screening": 0.000202, "electrons": "36 σ, 37 π, 12 δ", "spin": 1, "S²": 0.76, "highest_filled_level_eV": -1.87, "dipole_D": -7.61, "next_configuration_eV": 0.03, "starts_tried": 12}, {"distance_Å": 2.6, "screening": 0.000126, "electrons": "37 σ, 36 π, 12 δ", "spin": 1, "S²": 0.75, "highest_filled_level_eV": -2.36, "dipole_D": 0.54, "next_configuration_eV": 0.1, "starts_tried": 9}, {"distance_Å": 2.8, "screening": 7.27e-05, "electrons": "37 σ, 36 π, 12 δ", "spin": 1, "S²": 0.76, "highest_filled_level_eV": -2.37, "dipole_D": 0.05, "next_configuration_eV": 0.25, "starts_tried": 9}, {"distance_Å": 3.0, "screening": 3.6e-05, "electrons": "37 σ, 36 π, 12 δ", "spin": 1, "S²": 0.76, "highest_filled_level_eV": -2.39, "dipole_D": -0.41, "next_configuration_eV": 0.39, "starts_tried": 9}, {"distance_Å": 3.25, "screening": 6.93e-06, "electrons": "37 σ, 36 π, 12 δ", "spin": 1, "S²": 0.76, "highest_filled_level_eV": -2.42, "dipole_D": -0.91, "next_configuration_eV": 0.56, "starts_tried": 8}, {"distance_Å": 3.5, "screening": -9.45e-06, "electrons": "37 σ, 36 π, 12 δ", "spin": 1, "S²": 0.76, "highest_filled_level_eV": -2.46, "dipole_D": -1.31, "next_configuration_eV": 0.71, "starts_tried": 8}]}, "convergence_with_the_basis": [{"distance_Å": 0.5, "r²SCAN_eV": {"double_zeta": 2617.0, "triple_zeta": 2596.8, "quadruple_zeta": 2592.3}, "triple_over_quadruple_in_%": 0.2}, {"distance_Å": 0.9, "r²SCAN_eV": {"double_zeta": 336.7, "triple_zeta": 334.3, "quadruple_zeta": 333.3}, "triple_over_quadruple_in_%": 0.3}, {"distance_Å": 1.5, "r²SCAN_eV": {"double_zeta": 30.31, "triple_zeta": 29.94, "quadruple_zeta": 29.82}, "triple_over_quadruple_in_%": 0.4}, {"distance_Å": 2.2, "r²SCAN_eV": {"double_zeta": 3.622, "triple_zeta": 3.581, "quadruple_zeta": 3.559}, "triple_over_quadruple_in_%": 0.6}], "against_VASP": {"about": "How close VASP's PAW files can come. These are other runs than those above: r²SCAN without spin and with Fermi smearing of 0.3 eV, for the pair and its atoms, so that both codes treat spin and occupations alike. The values are free energies. VASP had its PBE-made files, a cubic box of 11 Å and the stated cutoff. Its error is against PySCF with all electrons, and includes those of its frozen cores, its overlapping spheres, its cutoff and its box, and that of PySCF's basis. The box's reached 3.5% in tests with Cs, at 3 eV. VASP's error is given as a percentage only where the all-electron repulsion is over 3 eV. A null is a run that didn't converge or finish, as VASP's may not where its spheres overlap far.", "values": [{"distance_Å": 1.0, "all_electrons_eV": 209.8, "VASP_eV": {"Rb_pv and Cd at 400 eV": 214.4, "Rb_sv and Cd at 400 eV": 194.7, "Rb_sv_GW and Cd_sv_GW at 900 eV": 226.5}, "error_in_%": {"Rb_pv and Cd at 400 eV": 2.2, "Rb_sv and Cd at 400 eV": -7.2, "Rb_sv_GW and Cd_sv_GW at 900 eV": 8.0}}, {"distance_Å": 1.1, "all_electrons_eV": 136.0, "VASP_eV": {"Rb_pv and Cd at 400 eV": 151.7, "Rb_sv and Cd at 400 eV": 132.5, "Rb_sv_GW and Cd_sv_GW at 900 eV": 154.1}, "error_in_%": {"Rb_pv and Cd at 400 eV": 11.5, "Rb_sv and Cd at 400 eV": -2.6, "Rb_sv_GW and Cd_sv_GW at 900 eV": 13.3}}, {"distance_Å": 1.2, "all_electrons_eV": 90.67, "VASP_eV": {"Rb_pv and Cd at 400 eV": 107.0, "Rb_sv and Cd at 400 eV": 94.11, "Rb_sv_GW and Cd_sv_GW at 900 eV": 101.7}, "error_in_%": {"Rb_pv and Cd at 400 eV": 18.0, "Rb_sv and Cd at 400 eV": 3.8, "Rb_sv_GW and Cd_sv_GW at 900 eV": 12.2}}, {"distance_Å": 1.3, "all_electrons_eV": 61.69, "VASP_eV": {"Rb_pv and Cd at 400 eV": 75.33, "Rb_sv and Cd at 400 eV": 68.12, "Rb_sv_GW and Cd_sv_GW at 900 eV": 66.47}, "error_in_%": {"Rb_pv and Cd at 400 eV": 22.1, "Rb_sv and Cd at 400 eV": 10.4, "Rb_sv_GW and Cd_sv_GW at 900 eV": 7.7}}, {"distance_Å": 1.4, "all_electrons_eV": 42.59, "VASP_eV": {"Rb_pv and Cd at 400 eV": 52.94, "Rb_sv and Cd at 400 eV": 48.6, "Rb_sv_GW and Cd_sv_GW at 900 eV": 43.93}, "error_in_%": {"Rb_pv and Cd at 400 eV": 24.3, "Rb_sv and Cd at 400 eV": 14.1, "Rb_sv_GW and Cd_sv_GW at 900 eV": 3.2}}, {"distance_Å": 1.5, "all_electrons_eV": 29.75, "VASP_eV": {"Rb_pv and Cd at 400 eV": 37.17, "Rb_sv and Cd at 400 eV": 34.08, "Rb_sv_GW and Cd_sv_GW at 900 eV": 29.77}, "error_in_%": {"Rb_pv and Cd at 400 eV": 24.9, "Rb_sv and Cd at 400 eV": 14.5, "Rb_sv_GW and Cd_sv_GW at 900 eV": 0.1}}, {"distance_Å": 1.6, "all_electrons_eV": 21.03, "VASP_eV": {"Rb_pv and Cd at 400 eV": 26.12, "Rb_sv and Cd at 400 eV": 23.79, "Rb_sv_GW and Cd_sv_GW at 900 eV": 20.79}, "error_in_%": {"Rb_pv and Cd at 400 eV": 24.2, "Rb_sv and Cd at 400 eV": 13.1, "Rb_sv_GW and Cd_sv_GW at 900 eV": -1.1}}, {"distance_Å": 1.8, "all_electrons_eV": 10.91, "VASP_eV": {"Rb_pv and Cd at 400 eV": 13.14, "Rb_sv and Cd at 400 eV": 11.92, "Rb_sv_GW and Cd_sv_GW at 900 eV": 10.87}, "error_in_%": {"Rb_pv and Cd at 400 eV": 20.5, "Rb_sv and Cd at 400 eV": 9.3, "Rb_sv_GW and Cd_sv_GW at 900 eV": -0.3}}, {"distance_Å": 2.0, "all_electrons_eV": 5.907, "VASP_eV": {"Rb_pv and Cd at 400 eV": 6.911, "Rb_sv and Cd at 400 eV": 6.327, "Rb_sv_GW and Cd_sv_GW at 900 eV": 5.972}, "error_in_%": {"Rb_pv and Cd at 400 eV": 17.0, "Rb_sv and Cd at 400 eV": 7.1, "Rb_sv_GW and Cd_sv_GW at 900 eV": 1.1}}, {"distance_Å": 2.2, "all_electrons_eV": 3.272, "VASP_eV": {"Rb_pv and Cd at 400 eV": 3.778, "Rb_sv and Cd at 400 eV": 3.477, "Rb_sv_GW and Cd_sv_GW at 900 eV": 3.348}, "error_in_%": {"Rb_pv and Cd at 400 eV": 15.4, "Rb_sv and Cd at 400 eV": 6.2, "Rb_sv_GW and Cd_sv_GW at 900 eV": 2.3}}]}, "run_times": ["a free atom's levels in PySCF, in r²SCAN and then Hartree–Fock, to choose its frozen core, 2 runs (1 atoms): 3 to 5 s each on 16 vCPUs (AMD EPYC).", "all-electron runs of a free atom in PySCF: a search of its configurations in r²SCAN, and then LDA, PBE0, ωB97M-V, Hartree–Fock, MP2 and CCSD(T), 2 runs (1 atoms): 19 to 30 s each on 16 vCPUs (AMD EPYC, Intel Xeon).", "all-electron runs of the pair at each distance in PySCF: a search of its configurations in r²SCAN, and then LDA, PBE0, ωB97M-V, Hartree–Fock, MP2 and CCSD(T) (2 atoms): 5,614 s on 32 vCPUs (AMD EPYC).", "a search of the pair's configurations, in all-electron Hartree–Fock in PySCF (2 atoms): 2,912 s on 16 vCPUs (AMD EPYC).", "all-electron r²SCAN single points without spin in PySCF, of the pair and its atoms (2 atoms): 144 s on 16 vCPUs (Intel Xeon)."]}